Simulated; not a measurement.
{"formula": "GdOs2Al2B", "space_group": "P4/mmm", "property": "magnetic ground state among collinear orders", "method": {"name": "r²SCAN", "program": "dft", "known_error": "On compounds whose moments are Gd's in our tests, it told rightly whether a magnet has a net moment or is an antiferromagnet in 74 of 88, and gave a net moment to 14 of the 68 antiferromagnets. Its competing phases and elements may have used any of our builds. Put on one zero, their energies agreed within 0.13 meV per atom in nine of ten, but about one magnetic run in fifty ended in another state."}, "notes": ["The moments are spins alone, and a site's is that within a sphere whose radius is about 0.4 of its atom's shortest bond.", "The values with spin–orbit coupling rest on a further run, with no atom moved and the spins started along c. All the others leave it out.", "The polarisation is averaged over about 0.1 eV.", "r²SCAN can choose the wrong magnetic order in a metal."], "caution": "Some of these results are doubtful; see the notes after them.", "structure": {"cell": {"a": 4.2, "c": 5.475}, "sites": [["Gd", "1a", 0, 0, 0], ["Os", "2e", 0, 0.5, 0.5], ["Al", "2h", 0.5, 0.5, 0.2379], ["B", "1b", 0, 0, 0.5]], "relaxed_in": "r²SCAN", "starting_structure": "a calculated one, made by putting other elements into a structure from the Materials Project or the Crystallography Open Database and relaxing it with the learned potential PET-OMat"}, "values": {"magnetic_order": "ferromagnetic", "kind_of_order_is_decided_in_this_method": true, "net_moment_μB_per_formula_unit": 7.21, "magnetisation_T": 0.87, "site_moments_μB": {"Gd": 7.04}, "spin_polarisation_at_fermi_level_percent": 14, "with_spin_orbit": {"sizes_of_spin_moments_μB": {"Gd": 7.0}, "net_spin_moment_μB_per_formula_unit": 7.12}, "without_it_on_the_same_k_points": {"sizes_of_spin_moments_μB": {"Gd": 7.03}, "net_spin_moment_μB_per_formula_unit": 7.13}, "list_of_orders": [{"order": "parallel spins", "energy_meV_per_magnetic_atom": 0}, {"order": "spins opposed in half of the Gd–Gd pairs at 4.20 Å, all at 5.48 Å and half at 5.94 Å", "energy_meV_per_magnetic_atom": 2.1}, {"order": "spins opposed in all of the Gd–Gd pairs at 4.20 Å, all at 5.48 Å and none at 5.94 Å", "energy_meV_per_magnetic_atom": 4.6}, {"order": "spins opposed in half of the Gd–Gd pairs at 4.20 Å, all at 5.48 Å and all at 5.94 Å", "energy_meV_per_magnetic_atom": 6.7}]}, "ground_state": {"method": "r²SCAN", "program": "dft", "energy_above_hull_meV_per_atom": 15}, "notes_on_the_results": {"notes": ["By their coarse meshes of k-points, the list's energies can be several meV off.", "This is the lowest state found from seven collinear starts. The list's distances and energies, per Gd, are from rougher runs with fewer k-points, on the structure relaxed from parallel spins. With the two compared states relaxed and with the full k-points, the best other state (spins opposed in all of the pairs at 4.20 Å, all at 5.48 Å and none at 5.94 Å) lies 5.5 meV per Gd higher. The list leaves out further states, from +8.5 up."]}}